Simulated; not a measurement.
{"formula": "V3O7", "space_group": "C2/c", "property": "lattice thermal conductivity", "of": {"temperature_K": 300}, "method": {"name": "the phonons' Boltzmann equation with three-phonon, four-phonon and isotope scattering but none by spins, and wave-like tunnelling between branches, on forces from r²SCAN+U", "program": "The DFT code, phono3py 4.13 and FourPhonon 1.3, with our own scripts for the force constants", "known_error": "Our test against measurement left out runs that failed such a check."}, "notes": ["The forces are those of the ferromagnetic state that was calculated, at 0 K. Heat that the spins carry is left out, and so is their scattering of phonons. That scattering would lower the lattice's part, above all where the spins are disordered. In our test at 300 K, MnF₂, MnO and MnTe, and NiO and Fe₂O₃ with a U, came out at 0.7 to 1.4 times their measured conductivities, but Cr₂O₃ at 3.4 times.", "An element's sites are numbered in the order in which the structure lists them.", "Wavevectors q are in the reciprocal axes of the conventional cell.", "The remaining notes are on the crystal's structure and ground state.", "r²SCAN+U can choose the wrong magnetic order, or give one to a crystal that really has none.", "A U can give moments to a compound with one d electron that really has none, as it does the metal SrVO₃, and VO₂, whose ions really pair."], "caution": "Some of these results are doubtful; see the notes after them.", "structure": {"cell": {"a": 22.075, "b": 3.654, "c": 18.294, "beta": 95.71}, "sites": [["V", "4e", 0, 0.1915, 0.25], ["V", "8f", 0.0315, 0.2514, 0.4445], ["V", "8f", 0.1614, 0.2544, 0.2542], ["V", "8f", 0.1702, 0.2454, 0.6241], ["V", "8f", 0.195, 0.186, 0.4404], ["O", "4e", 0, 0.7455, 0.25], ["O", "8f", 0.0026, 0.2481, 0.1405], ["O", "8f", 0.0238, 0.2501, 0.9744], ["O", "8f", 0.0891, 0.251, 0.2668], ["O", "8f", 0.1019, 0.2442, 0.5906], ["O", "8f", 0.1058, 0.2461, 0.4362], ["O", "8f", 0.1722, 0.2467, 0.7311], ["O", "8f", 0.183, 0.2536, 0.1529], ["O", "8f", 0.1929, 0.2603, 0.9396], ["O", "8f", 0.204, 0.2517, 0.3349], ["O", "8f", 0.2137, 0.2528, 0.5483]], "relaxed_in": "r²SCAN+U (U = 1 eV on V)", "starting_structure": "a calculated one from the Materials Project"}, "values": {"conductivity_W_per_m_K": null}, "ground_state": {"method": "r²SCAN+U", "program": "dft", "energy_above_hull_meV_per_atom": 1, "magnetic_order": "ferromagnetic", "kind_of_order_is_decided_in_this_method": false}, "notes_on_the_results": {"notes": ["The conductivity isn't settled, since the mesh of phonons is too coarse for it.", "The solution itself came to 3.77 W/(m K), as a mean over directions. That and the figures below may be far off, and count as no values. The force constants were fitted to the forces in 70 randomly displaced supercells, with Born charges found by perturbation theory with PBEsol+U, on the crystal as relaxed in that, with a U of 2.4 eV on V.", "By direction, the solution came to 3.31 W/(m K) along a, 4.16 along b and 3.91 along c, and its principal values are 3.09, 4.05 and 4.16. The lowest lies 23° from the normal to b and c. These values by direction aren't settled, since the mesh of phonons is too coarse for them.", "The heat capacity is 2.42 MJ/(m³ K). In displacements as large as classical thermal motion's, the cubic forces are 15% of the harmonic ones. The strongest bonds set that figure, which says little of a loosely held atom. Over all the modes, most of which carry little heat, the phonons' widths are on average 2.7% of their frequencies. Four-phonon collisions make 16% of the scattering of those that carry the heat.", "Half of the heat is carried by phonons below 59 cm⁻¹, and nine tenths below 310, in a spectrum that reaches 1091. Half is carried by free paths of over 16 nm, in modes that hold 0.76% of the heat capacity. Half is carried by phonons that are faster than 2.7 km/s, and half by those that live longer than 6.6 ps. These medians follow whichever modes still carry the heat, so more scattering can raise them.", "By frequency, in steps of 50 cm⁻¹ from zero, the shares of the heat are 41, 28, 7, 4, 4, 5, 4, 2 and 1%, with 5% above 450. By branch, counted from the lowest at each wavevector, the first 6 carry 17, 23, 7, 6, 6 and 3%, and the other 174 together 38%.", "These are the 8 modes with the largest shares of the heat on this mesh of 90 wavevectors, each with its number of equivalent wavevectors, its frequency, speed and lifetime, and their joint share: branch 2 at q = (0, 0, 1/3), ×2, 24 cm⁻¹, 3.8 km/s, 120 ps, 8.0%; branch 2 at q = (1/3, 0, −1/3), ×2, 30 cm⁻¹, 3.9 km/s, 68 ps, 4.4%; branch 1 at q = (1/3, 0, 1/3), ×2, 28 cm⁻¹, 3.3 km/s, 73 ps, 3.2%; branch 2 at q = (1/3, 0, 0), ×2, 17 cm⁻¹, 3.4 km/s, 79 ps, 3.0%; branch 3 at q = (1/3, 0, 0), ×2, 28 cm⁻¹, 5.5 km/s, 30 ps, 3.0%; branch 1 at q = (1/3, 0, 0), ×2, 14 cm⁻¹, 2.9 km/s, 110 ps, 2.9%; branch 2 at q = (2/3, 0, 0), ×2, 34 cm⁻¹, 3.2 km/s, 43 ps, 1.7%; branch 1 at q = (1/3, 1/5, 0), ×4, 57 cm⁻¹, 2.6 km/s, 9.2 ps, 1.5%. The modes nearest Γ also stand for the longer waves that the mesh misses, so their shares, and those of the lowest frequencies, depend on the mesh. The four-phonon rates are sampled at random, so the lifetime and share of a mode that is scattered mostly that way can be far off.", "It would be 19% higher without four-phonon scattering, the same with one isotope of each element, and the same by relaxation times. Tunnelling between modes gives 24% of it, or 0.89 W/(m K), which is left out of the shares of the heat above. Our own correction for the longest sound waves, which phono3py's mesh samples poorly, has taken 2% off the conductivity. In grains of 100 nm, whose walls scatter every phonon, it is 2.96 W/(m K), or 79% as much. That includes 0.89 W/(m K) of tunnelling, which was calculated again with the walls' scattering added to the modes' widths. Of the heat in those grains, tunnelling aside, half is carried below 82 cm⁻¹ and nine tenths below 349, and the lowest three branches carry 33%. Tunnelling isn't calculated again for the mean values without four-phonon scattering and with one isotope of each element, but is held at 0.89 W/(m K).", "By the fitted force constants, the lowest optical mode at Γ is 52 cm⁻¹, moving the atoms mostly along a, with 56% of its kinetic energy on V (20% on V2 and 18% on V4) and 44% on O; and the lowest mode of the waves that double the cell, at q = (0, 0, 1/2), is 27 cm⁻¹, moving the atoms mostly along a, with 57% of its kinetic energy on V (13% on V2 and 13% on V5) and 43% on O. Under 40 cm⁻¹ the fit can be off by tens of cm⁻¹, and can hide a weak instability. A mode can be low because its atoms are heavy, so these shares needn't show which atom is held most loosely.", "A separate calculation of its harmonic spectrum, by frozen waves, found no imaginary mode at its own wavevectors.", "The remaining notes are on the crystal's structure and ground state.", "The magnetic order is undecided, since the lowest states are too close to rank with confidence.", "The gap depends on the order: in r²SCAN+U and on the same k-points, another state, with opposed spins and no net moment, has a gap that is 0.07 eV wider."]}, "run_times": {"this_property": ["Drawing of randomly displaced supercells: 10 s on 4 vCPUs (AMD EPYC).", "r²SCAN+U single point, 55 runs (spin-polarised): from 1.8 min (180 atoms, 4 k-points) to 19 min (180 atoms, 12 k-points) on 16 vCPUs, summing to 4.1 h.", "r²SCAN+U single point, 17 runs (spin-polarised): from 6 s (180 atoms, 4 k-points) to 19 s (300 atoms, 2×2×2 k-mesh) on one H100 GPU, summing to 2.7 min.", "r²SCAN+U single point, 2 runs (300 atoms, 5 k-points, spin-polarised): 8.5 to 10 min each on 32 vCPUs.", "PBEsol+U single point, 3 runs (60 atoms, spin-polarised): from 49 s (20 k-points) to 3.4 min (80 k-points) on 4 vCPUs (Intel Xeon 6975P-C), summing to 5.2 min.", "PBEsol+U single point (60 atoms, 80 k-points, spin-polarised): 68 s on 16 vCPUs (Intel Xeon).", "PBEsol+U search for the lowest filling of the orbitals (60 atoms, 5 k-points, spin-polarised, light settings): 1.8 min on 4 vCPUs (Intel Xeon).", "PBEsol+U relaxation (60 atoms, 40 k-points, spin-polarised, 7 steps): 94 s on 16 vCPUs (AMD EPYC).", "PBEsol+U single point with band energies, 2 runs (60 atoms, 80 k-points, spin-polarised): 75 s (bands at 31 k-points) and 84 s (bands at 73 k-points) on 16 vCPUs (AMD EPYC).", "PBEsol+U DFPT permittivity and Born charges with their ground state (60 atoms, 80 k-points, spin-polarised): 3.8 h on 32 vCPUs (Intel Xeon).", "phono3py and FourPhonon, phonon Boltzmann transport with three-phonon scattering and randomly sampled four-phonon processes, after a fit of force constants to given forces (60 atoms, 90 three-phonon q-points): 33 min on 32 vCPUs (AMD EPYC).", "Together these used 217 vCPU-hours and 2.7 min of an H100."]}}